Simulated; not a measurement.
{"formula": "P2Se3", "space_group": "P2_1/c", "property": "large polarons", "method": {"name": "r²SCAN+rVV10, by Fröhlich's model and Feynman's solution of it, from the band masses, the Born charges and the vibrations at Γ, with the response to a field in r²SCAN", "program": "dft", "known_error": "In our tests on six simple semiconductors and halides, the electrons' coupling lay within 20% of the value that follows from measurements in five (listed by Devreese, arXiv:cond-mat/0004497) and was half of it in CuCl (whose measured phonon we took from memory), and holes, edges of d or f bands and compounds of Pb, Bi or Po weren't tested."}, "notes": ["Spin–orbit coupling is left out. Where an edge is made of the levels of Se, other than s levels, it can change that carrier's mass severalfold, and the other values change with the mass.", "Masses are in electron masses, at the polar phonons' energy from each band edge, and α is the Fröhlich coupling. The model leaves out short-range forces, which can trap a carrier whatever its α.", "Here k is in the reciprocal vectors of the cell that is given.", "The remaining notes are on the crystal's structure and ground state.", "The gap in r²SCAN+rVV10 is typically 20 to 30% too narrow, by our tests."], "caution": "Some of these results are doubtful; see the notes after them.", "values": {"electron_frohlich_coupling": 0.401, "electron_polaron_binding_meV": 11, "electron_polaron_mass_m_e": 1.1, "hole_frohlich_coupling": 0.487, "hole_polaron_binding_meV": 13, "hole_polaron_mass_m_e": 1.5, "mean_longitudinal_polar_phonon_meV": 27}, "structure": {"cell": {"a": 4.422, "b": 9.961, "c": 12.255, "beta": 110.57}, "sites": [["P", "4e", 0.0948, 0.1793, 0.4884], ["P", "4e", 0.3672, 0.2015, 0.7689], ["Se", "4e", 0.1653, 0.6272, 0.5941], ["Se", "4e", 0.2782, 0.0997, 0.3477], ["Se", "4e", 0.5197, 0.2065, 0.1239]], "relaxed_in": "r²SCAN+rVV10", "starting_structure": "a guess, made by putting other elements into another crystal's structure, and relaxing or resizing it with learned potentials"}, "ground_state": {"method": "r²SCAN+rVV10", "program": "dft", "energy_above_hull_meV_per_atom": 0, "magnetic_order": "none"}, "notes_on_the_results": {"notes": ["ε∞ is 7.63 and ε₀ is 8.80, and 1/ε∞ − 1/ε₀, as a mean over directions, is 0.0164. The longitudinal polar modes that screen most lie between 12 and 42 meV. One mean stands for them only roughly.", "Electrons, at a point near k = (0.09, 0.28, −0.34): the conductivity mass is 1.1, and α uses ⟨√m⟩² = 1.0. Summed over the polar modes, α is 0.40, and with a mean phonon of 27 meV the length √(ħ/2mω) is 11.6 Å. The polaron is bound by 10.9 meV, and its mass is 1.1.", "Holes, at a point near k = (0.4, 0.04, 0.05): the conductivity mass is 1.3, and α uses ⟨√m⟩² = 1.6. Summed over the polar modes, α is 0.49, and with a mean phonon of 27 meV the length √(ħ/2mω) is 9.4 Å. The polaron is bound by 13.1 meV, and its mass is 1.5. With the band's anisotropy, the coupling adds to the polaron's mass, to first order, as α = 0.68 would in a round band. By direction and band, the masses run from about 0.49 to 5.7 or more, so one mass stands for them only roughly.", "Each band within 0.12 eV of an edge is calculated out to 0.4 Å⁻¹ from it, and interpolated smoothly between the calculated directions. The conductivity mass is from the carriers' mean squared speed in those bands, by Boltzmann's weights. Their kT is set to two fifths of the phonons' energy, so that a parabolic band's current would be carried at that energy.", "For the coupling and the range of masses, a band is taken as a parabola in each direction, which understates α and the polaron's mass where it flattens further out. Where it doesn't reach the phonons' energy, the parabola is fitted where it comes nearest to that, and is rough. In the coupling, a split-off band counts by its Boltzmann factor at 300 K, or is left out if it's over 0.04 eV away and flat in some direction. A polaron's mass is the conductivity mass times the factor that Feynman's whole solution gives for the ellipsoid that best fits its band.", "The lowest vibration at Γ, at 17 cm⁻¹, is too near zero to tell whether the crystal would distort.", "The remaining notes are on the crystal's structure and ground state.", "Only estimates put some other structures of this formula higher, so one may still be lower. They rest on stored DFT results in the DFT code's r²SCAN and the DFT code's r²SCAN+rVV10, shifted by a fit to the scale of the DFT code's r²SCAN+rVV10. Only the shift depends on structures that a learned potential relaxed."]}, "run_times": {"this_property": ["r²SCAN+rVV10 finite-difference Γ-point phonons with their ground state (20 atoms, 36 k-points): 6.2 min on 16 vCPUs (Intel Xeon).", "r²SCAN DFPT permittivity and Born charges with their ground state (20 atoms, 36 k-points, further k-points of its own for the field's response): 2.4 min on 16 vCPUs (Intel Xeon).", "r²SCAN+rVV10 single point with band energies, 2 runs (20 atoms, 20 k-points, bands at 393 k-points): 45 to 83 s each on 16 vCPUs (Intel Xeon).", "r²SCAN+rVV10 single point with band energies, 2 runs (20 atoms, 20 k-points, bands at 1 k-point): 14 s each on 4 vCPUs (Intel Xeon).", "r²SCAN+rVV10 single point with band energies (20 atoms, 20 k-points, bands at 393 k-points): 46 s on 16 vCPUs (Intel Xeon).", "Together these used 3.1 vCPU-hours."]}}